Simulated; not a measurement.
{"formula": "Sc3RhPd2Sn3", "space_group": "P-62m", "property": "relaxed structure and formation energy", "method": {"name": "r²SCAN", "program": "dft", "known_error": "On alloys and other crystals with few anions or none in our tests, it missed measured formation enthalpies by 0.05 eV per atom and volumes by 1.5% on average. Its competing phases and elements may have used any of our builds. Put on one zero, their energies agreed within 0.13 meV per atom in nine of ten, but about one magnetic run in fifty ended in another state."}, "notes": ["A learned potential took the relaxation's first steps, and DFT finished it. No distortion of lower symmetry was looked for, except any that an order of spins or orbitals brings, so the crystal may be unstable against one.", "The values with spin–orbit coupling rest on a further run, with no atom moved. All the others leave it out.", "The hull is built from a list of measured and predicted phases of these elements, in the same method. Most of those were relaxed by a learned potential and then loosely by DFT, which in a few left the potential's cell as it was.", "In our tests the cohesive energies of 22 transition metals missed by 0.4 eV per atom on average, and a compound carries its elements' errors in proportion.", "The states at the Fermi level are averaged over about 0.1 eV.", "Our list of phases has no other structure of this formula, so none was compared.", "r²SCAN puts grey tin, the reference for Sn, about 0.1 eV per atom too far below white tin, the metal (against the real difference in Mehl et al., arXiv:2010.07168). So a metal's formation energy can be about 0.1 eV too high for each Sn atom, as our fit to measured intermetallics also finds, with a wide scatter. That changes its energy above the hull only where elemental Sn is a competing phase."], "structure": {"cell": {"a": 7.528, "c": 3.504}, "sites": [["Sc", "3f", 0.39, 0, 0], ["Rh", "1a", 0, 0, 0], ["Pd", "2d", "1/3", "2/3", 0.5], ["Sn", "3g", 0.7266, 0, 0.5]], "relaxed_in": "r²SCAN", "before_relaxation": {"source": "a calculated one from the Open Quantum Materials Database", "space_group": "P-62m", "cell": {"a": 7.57, "c": 3.519}, "sites": [["Sc", "3f", 0.3898, 0, 0], ["Rh", "1a", 0, 0, 0], ["Pd", "2d", "1/3", "2/3", 0.5], ["Sn", "3g", 0.7266, 0, 0.5]]}}, "values": {"formation_energy_eV_per_atom": -0.917, "energy_above_hull_meV_per_atom": 0, "cohesive_energy_eV_per_atom": 4.86, "band_gap_eV": 0.0, "states_at_fermi_level_per_eV_per_atom": 0.29, "unenhanced_sommerfeld_coefficient_mJ_per_K2_per_mol_of_atoms": 0.69, "density_g_per_cm3": 7.79, "volume_Å3_per_atom": 19.11, "magnetic_order": "none", "formation_energy_with_spin_orbit_eV_per_atom": -0.915, "band_gap_with_spin_orbit_eV": 0.0, "states_at_fermi_level_with_spin_orbit_per_eV_per_atom": 0.3, "dimensions_of_bonding": 3, "is_polar": false, "nearest_neighbours_Å": {"Rh–Sn": 2.7, "Pd–Sn": 2.76, "Sc–Pd": 2.91}, "neighbours": {"Sc": "4 Pd at 2.91 Å, 1 Rh at 2.94 Å, 6 Sn (2 at 3.08 and 4 at 3.14 Å) and 2 Sc at 3.50 Å", "Rh": "6 Sn at 2.70 Å and 3 Sc at 2.94 Å", "Pd": "3 Sn at 2.76 Å and 6 Sc at 2.91 Å", "Sn": "2 Rh at 2.70 Å, 2 Pd at 2.76 Å and 6 Sc (2 at 3.08 and 4 at 3.14 Å)"}, "shortest_distances_of_other_pairs_Å": {"Rh–Rh": 3.5, "Pd–Pd": 3.5, "Sn–Sn": 3.5}, "lowest_mixture_of_other_formulas": [{"formula": "ScPdSn", "space_group": "P-62c", "share_of_atoms": 0.667, "formation_energy_eV_per_atom": -0.879, "structure_is_from": "the Materials Project"}, {"formula": "ScRhSn", "space_group": "P-62m", "share_of_atoms": 0.333, "formation_energy_eV_per_atom": -0.903, "structure_is_by_analogy": true}], "energy_above_that_mixture_meV_per_atom": -30}, "notes_on_the_results": {"notes": ["The formation energy is relative to hcp Sc (ferromagnetic in r²SCAN, unlike the real metal; the moments lower that metal by about 40 meV per Sc atom), fcc Rh, fcc Pd (ferromagnetic in r²SCAN, unlike the real metal; the moments lower that metal by about 10 meV per Pd atom) and grey Sn.", "The relaxed crystal is itself among the listed phases, one from OQMD.", "No lower state came from starting with parallel spins.", "Its electrons could fill whole bands, but these overlap the next by at least 1.12 eV."]}, "run_times": {"relaxation_and_ground_state": ["The learned potential PET-MAD, first guess at the structure, which DFT may not use (9 atoms): 14 s on 4 vCPUs (AMD EPYC).", "r²SCAN single point, 5 runs (9 atoms): from 11 s (250 k-points, light settings) to 22 s (250 k-points, spin-polarised, light settings) on 4 vCPUs (AMD EPYC), summing to 87 s.", "r²SCAN relaxation (9 atoms, 275 k-points, 5 steps): 22 s on 4 vCPUs (AMD EPYC).", "r²SCAN relaxation (9 atoms, 686 k-points, 5 steps): 20 s on 16 vCPUs (AMD EPYC).", "r²SCAN single point with band energies (9 atoms, 297 k-points, bands at 140 k-points): 12 s on 16 vCPUs (AMD EPYC).", "r²SCAN single point with density of states (9 atoms, 128 k-points, 1,024-point k-mesh for the density of states): 27 s on 4 vCPUs (AMD EPYC).", "r²SCAN+SOC single point with density of states (9 atoms, 128 k-points, 1,024-point k-mesh for the density of states): 22 s on 16 vCPUs (AMD EPYC).", "Together these used 24 vCPU-minutes."]}}